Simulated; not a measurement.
{"formula": "BaPdN", "space_group": "P4_2/mmc", "property": "relaxed structure and formation energy", "method": {"name": "r²SCAN", "program": "dft", "known_error": "On compounds other than oxides and halides in our tests, it missed measured formation enthalpies by 0.06 eV per atom and volumes by 1.6% on average. Its competing phases and elements may have used any of our builds. Put on one zero, their energies agreed within 0.13 meV per atom in nine of ten, but about one magnetic run in fifty ended in another state."}, "notes": ["A learned potential took the relaxation's first steps, and DFT finished it. No distortion of lower symmetry was looked for, except any that an order of spins or orbitals brings, so the crystal may be unstable against one.", "The hull is built from a list of measured and predicted phases of these elements, in the same method. Most of those were relaxed by a learned potential and then loosely by DFT, which in a few left the potential's cell as it was.", "In our tests the cohesive energies of 22 transition metals missed by 0.4 eV per atom on average, and a compound carries its elements' errors in proportion.", "The states at the Fermi level are averaged over about 0.1 eV.", "The formation energy is relative to bcc Ba, fcc Pd (ferromagnetic in r²SCAN, unlike the real metal; the moments lower that metal by about 10 meV per Pd atom) and N₂ molecules.", "Our list of phases has no other structure of this formula, so none was compared."], "values": {"formation_energy_eV_per_atom": -0.539, "energy_above_hull_meV_per_atom": 125, "cohesive_energy_eV_per_atom": 4.18, "band_gap_eV": 0.0, "states_at_fermi_level_per_eV_per_atom": 0.42, "unenhanced_sommerfeld_coefficient_mJ_per_K2_per_mol_of_atoms": 0.98, "density_g_per_cm3": 6.8, "volume_Å3_per_atom": 20.99, "magnetic_order": "none", "dimensions_of_bonding": 3, "is_polar": false, "nearest_neighbours_Å": {"Pd–N": 1.96, "Ba–N": 2.84}, "neighbours": {"Ba": "4 N at 2.84 Å and 8 Pd at 3.45 Å", "Pd": "2 N at 1.96 Å (180° apart) and 8 Ba at 3.45 Å", "N": "2 Pd at 1.96 Å (180° apart) and 4 Ba at 2.84 Å [NPd₂Ba₄ octahedron]"}, "shortest_distances_of_other_pairs_Å": {"Ba–Ba": 3.92, "Pd–Pd": 3.92}, "lowest_mixture_of_other_formulas": [{"formula": "BaN2", "space_group": "C2/c", "share_of_atoms": 0.5, "formation_energy_eV_per_atom": -0.68, "structure_is_from": "the Materials Project"}, {"formula": "BaPd2", "space_group": "Fd-3m", "share_of_atoms": 0.5, "formation_energy_eV_per_atom": -0.648, "structure_is_from": "the Materials Project"}], "energy_above_that_mixture_meV_per_atom": 125}, "structure": {"cell": {"a": 3.917, "c": 8.208}, "sites": [["Ba", "2e", 0, 0, 0.25], ["Pd", "2b", 0.5, 0.5, 0], ["N", "2c", 0, 0.5, 0]], "relaxed_in": "r²SCAN", "before_relaxation": {"source": "a calculated one from the Alexandria database", "space_group": "P4_2/mmc", "cell": {"a": 3.958, "c": 8.293}, "sites": [["Ba", "2e", 0, 0, 0.25], ["Pd", "2b", 0.5, 0.5, 0], ["N", "2c", 0, 0.5, 0]]}}, "notes_on_the_results": {"notes": ["Through its 4 N, Ba shares edges with 2 Ba, and corners with 8 Ba (Ba–N–Ba 87 to 180°). That count leaves out Pd.", "No lower state came from starting with parallel or opposed spins. The first, coarse run had moments, which died in the relaxation."]}, "run_times": {"relaxation_and_ground_state": ["The learned potential PET-MAD, first guess at the structure, which DFT may not use (6 atoms): 10 s on 4 vCPUs (Intel Xeon).", "r²SCAN single point, 11 runs: from 6 s (6 atoms, 294 k-points, light settings) to 15 s (6 atoms, 294 k-points, spin-polarised, light settings) on 4 vCPUs (AMD EPYC), summing to 1.8 min.", "r²SCAN single point, 2 runs (12 atoms, 192 k-points, spin-polarised, light settings): 9 to 11 s each on 16 vCPUs (AMD EPYC).", "r²SCAN relaxation, 3 runs (6 atoms, 5 steps): from 9 s to 11 s (both of those: 294 k-points, spin-polarised) on 16 vCPUs (AMD EPYC), summing to 29 s.", "r²SCAN single point with band energies (6 atoms, 384 k-points, bands at 178 k-points): 11 s on 4 vCPUs (AMD EPYC).", "Together these used 22 vCPU-minutes."]}}